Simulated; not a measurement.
{"formula": "Sn2(SO4)3", "space_group": "P-1", "property": "point defect", "of": {"defect": "N on O's site", "site": ["O", "2i", 0.3105, 0.7709, 0.0259]}, "method": {"name": "r²SCAN+rVV10 supercell at one k-point, searched from several starting structures in PBEsol, corrected for its size, and set against HSE06's band edges", "program": "VASP 6.6.1, with our DFT code for the band edges and the permittivity, and pydefect 0.10.1 for the correction", "known_error": "Twenty-four acceptors' levels were 0.26 eV from measured ones on average, and mostly too deep; formation energies were 0.5 eV off for Schottky and Frenkel pairs, nearly all in halides, and a like calculation of neutral oxygen vacancies was 0.8 eV off."}, "notes": ["N₂ and O₂ are taken as no richer than at 1000 K and 1 bar, and all else is at 0 K.", "The remaining notes are on the crystal's structure and ground state.", "The gap in r²SCAN+rVV10 is typically 20 to 30% too narrow, by our tests."], "caution": "Some of these results are doubtful; see the notes after them.", "structure": {"cell": {"a": 4.828, "b": 8.041, "c": 12.093, "alpha": 88.97, "beta": 86.57, "gamma": 73.51}, "sites": [["Sn", "1a", 0, 0, 0], ["Sn", "1b", 0, 0, 0.5], ["Sn", "2i", 0.2069, 0.4897, 0.2432], ["S", "2i", 0.1391, 0.8409, 0.7505], ["S", "2i", 0.3719, 0.289, 0.513], ["S", "2i", 0.3667, 0.2824, 0.9563], ["O", "2i", 0.0395, 0.6986, 0.7107], ["O", "2i", 0.0642, 0.0672, 0.157], ["O", "2i", 0.1186, 0.9751, 0.6612], ["O", "2i", 0.1901, 0.3638, 0.6081], ["O", "2i", 0.2048, 0.3621, 0.0552], ["O", "2i", 0.2842, 0.1395, 0.4661], ["O", "2i", 0.2966, 0.114, 0.9317], ["O", "2i", 0.3105, 0.7709, 0.0259], ["O", "2i", 0.3234, 0.7882, 0.4485], ["O", "2i", 0.3208, 0.3906, 0.8582], ["O", "2i", 0.3857, 0.4062, 0.4214], ["O", "2i", 0.4337, 0.7841, 0.7851]], "relaxed_in": "r²SCAN+rVV10", "starting_structure": "a calculated one from the Open Quantum Materials Database"}, "values": {"host_band_gap_eV": 4.62, "stable_charges": [1, 0, -1], "transition_levels": [{"charges": "+1/0", "above_valence_band_eV": 0.63, "below_conduction_band_eV": 3.99}, {"charges": "0/-1", "above_valence_band_eV": 1.33, "below_conduction_band_eV": 3.29}], "formation_energy_with_fermi_level_at_valence_band_top_eV": {"+1": 2.84, "0": 3.46, "-1": 4.79}, "formation_energy_with_fermi_level_in_mid_gap_eV": 2.48, "growth_for_these_energies": {"favours_the_defect": "most", "chemical_potentials_from_elements_at_0_K_eV": {"N": -1.03, "O": -1.78}, "in_equilibrium_with": ["the phases into which the crystal would decompose, in its place", "N₂ gas at 1000 K and 1 bar", "elemental S", "solid SnO₂ from the Materials Project", "solid Sn(SO₄)₂ from the Materials Project"]}, "unpaired_electrons": {"+1": 0, "0": 1, "-1": 0}, "capture_of_a_carrier": {"charge_before": 0, "captures": "electron", "zero_phonon_line_eV": 3.29, "relaxation_energy_eV": 1.61, "mean_phonon_energy_meV": 74, "huang_rhys_factor": null, "classical_barrier_to_nonradiative_capture_eV": 0.44, "emission_peak_if_radiative_eV": 1.68, "emission_width_at_300_K_eV": 0.86}}, "ground_state": {"method": "r²SCAN+rVV10", "program": "our DFT code", "energy_above_hull_meV_per_atom": 5, "magnetic_order": "none"}, "notes_on_the_results": {"notes": ["Charges from +1 to −1 were calculated, in a supercell of 102 atoms whose images lie 10.5 Å apart. There, at one mean-value k-point, away from Γ, VASP relaxed twelve defect structures with PBEsol, and then, with r²SCAN+rVV10, the best at each charge that the defect held. A relaxation stops, often at its first step in the second functional, once it is predicted to gain under 4 meV more in the first or 8 meV in the second, and that gain is counted. One that runs out of steps may have up to 50 meV left. The size correction (after Kumagai and Oba) uses a static permittivity of 7 to 23 by axis. Of three sites it is on the one that is lowest at a charge of −1, by 0.22 and 0.51 eV in PBEsol. Its other charges were started only there, and on another site its levels may differ. Of the twelve sites that O has, only three were calculated.", "Aligned by the mean electrostatic potential, HSE06's valence-band top lies 0.52 eV below r²SCAN+rVV10's, and its conduction-band bottom 0.38 eV above r²SCAN+rVV10's, whose gap is 3.72 eV with the supercell's settings. These values leave out spin–orbit coupling, which hardly changes the ground state's gap. Unless it is said below, a deep level stays put while those edges move, so its depth changes by that edge's shift.", "At a charge of −1, it has 1 S at 1.51 Å, where O had 1 S at 1.52 Å, and lies 0.3 Å off the site. At a charge of 0, with one unpaired electron and 69% of the atoms' spin on one N, it has 1 S at 1.59 Å, where O had 1 S at 1.52 Å. At a charge of +1, it has 1 O at 1.47 Å and 1 S at 1.65 Å, where O had 1 S at 1.52 Å, and lies 1.1 Å off the site, and one O atom has moved 1.1 Å towards the defect's site.", "These energies put the crystal 5 meV per atom above its competing phases of other formulas, which is within the functional's error, so it is taken as level with them, which narrows the chemical potentials' range or fixes them.", "At a charge of 0 the defect can capture an electron from the conduction-band bottom, which frees 3.29 eV. The atoms then move, by 5.2 amu^½ Å in mass-weighted distance, and give 1.61 eV to phonons, so the emission peaks at 1.68 eV. Of that relaxation, 0.51 eV is the correction for the cell's size, mostly for the ions' polarisation beyond it. The motion and its forces are only those within the cell. By the forces that set off that motion, the phonons' mean energy is 74 meV, and so the Huang–Rhys factor is 22. That makes the band 0.81 eV wide at half its height in the cold, and 0.86 eV at 300 K. The two states' parabolas cross 0.44 eV up, which is the classical barrier to capture without light. Any error in HSE06's gap passes into these energies. Stiff modes rule the phonons' mean energy, and far softer ones the atoms' motion, so that Huang–Rhys factor can't be trusted. The electron is taken from its band's edge, though by this method it first traps itself in this crystal, by 1.64 eV, which would lower the zero-phonon line by as much. In our tests in GaN, this method's emission peaks were 0.15 to 0.9 eV too low.", "At a charge of +1 at least one starting structure didn't settle, or rearranged the whole cell, and is left out.", "By this method, the last hole at a charge of +1 is bound hardly more deeply, if at all, than one that traps itself in the perfect crystal, which gains 1.07 eV with its self-interaction avoided. So it may belong or pass to the host, and that charge may not be stable. Only the nearest neighbours are listed, so longer bonds may be left out. HSE06 often makes so wide a gap too narrow, by a few tenths of an eV or, in the widest, by over 2 eV, so levels may lie further from one edge or both than is given, and one just inside the true gap may be missed. The edges' error also passes into the formation energies of charged states, and of those with a shallow or localised carrier."]}, "run_times": {"this_property": ["Our DFT code, r²SCAN single point, 2 runs (34 atoms): 9 s (24 k-points) and 26 s (96 k-points) on 16 vCPUs (AMD EPYC).", "Our DFT code, r²SCAN single point with band energies, 4 runs (34 atoms): from 18 s (48 k-points, bands at 4 k-points) to 66 s (24 k-points, bands at 74 k-points) on 16 vCPUs (AMD EPYC), summing to 2.2 min.", "Our DFT code, HSE06 single point with band energies (34 atoms, 16 k-points, bands at 5 k-points): 4.7 min on 16 vCPUs (AMD EPYC).", "Our DFT code, r²SCAN DFPT Γ-point phonons, permittivity and Born charges with their ground state (34 atoms, 24 k-points, further k-points of its own for the field's response): 2.3 min on 16 vCPUs (AMD EPYC).", "pydefect, finite-size charge corrections, 13 runs: 3 to 4 s each on 4 vCPUs, summing to 44 s.", "Its runs, timed or not, include those on the perfect crystal, and any on an element, but not those behind its hull of competing phases."]}}